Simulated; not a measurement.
{"formula": "La2MgAu3Ge4", "space_group": "P-4m2", "property": "Mössbauer parameters", "of": {"nucleus": "197Au"}, "method": {"name": "r²SCAN", "program": "dft", "known_error": "Those of linear gold(I) were 11 to 38% too small, and those of square-planar gold(III) up to 1.9 mm/s off, most of all where the measured one is near zero."}, "notes": ["Spin–orbit coupling is left out, which can move the gradients at and beside Au. In our tests it moved some heavy elements' by next to nothing, and Bi's in Bi₂Se₃ by over half.", "The line was fitted to shifts from −1.47 to +2.45 mm/s, so one outside that range may be further off."], "caution": "Some of these results are doubtful; see the notes after them.", "structure": {"cell": {"a": 4.415, "c": 10.912}, "sites": [["La", "2g", 0, 0.5, 0.2556], ["Mg", "1a", 0, 0, 0], ["Au", "1b", 0.5, 0.5, 0], ["Au", "2g", 0, 0.5, 0.6279], ["Ge", "1c", 0.5, 0.5, 0.5], ["Ge", "1d", 0, 0, 0.5], ["Ge", "2g", 0, 0.5, 0.8594]], "relaxed_in": "r²SCAN", "starting_structure": "a calculated one from the Alexandria database"}, "values": {"sites": {"Au1": {"isomer_shift_mm_per_s": null, "quadrupole_splitting_mm_per_s": -0.54, "Vzz_1e21_V_per_m2": -5.08, "asymmetry": 0, "Vzz_axis": "along c"}, "Au2": {"isomer_shift_mm_per_s": null, "quadrupole_splitting_mm_per_s": -0.49, "Vzz_1e21_V_per_m2": -4.56, "asymmetry": 0.27, "Vzz_axis": "along c (towards a neighbouring Ge)"}}}, "ground_state": {"method": "r²SCAN", "program": "dft", "energy_above_hull_meV_per_atom": 44, "magnetic_order": "none"}, "notes_on_the_results": {"notes": ["The parameters are for atoms at rest. Velocities are for the γ ray of 77.3 keV. The splitting has the sign of eQVzz, for the ground level's tabulated quadrupole moment Q of +547 mb (Stone, IAEA, INDC(NDS)-0833, 2021). A site's number counts its element's sites in the structure's order.", "At Au1 the isomer shift comes out as +2.17 mm/s.", "At Au2 the isomer shift comes out as +3.50 mm/s.", "At Au2, a coarser mesh of k-points changes the quadrupole splitting by 0.04 mm/s.", "By Löwdin's projections in the DFT code, Au1's d orbitals hold 9.62 electrons, and dxy + dx²−y² − (dxz + dyz)/2 − dz² is +0.03, with z along the axis of Vzz; Au2's d orbitals hold 9.52 electrons, and dxy + dx²−y² − (dxz + dyz)/2 − dz² is 0.00, with z along the axis of Vzz. These counts move charge from anions to cations, so they compare only between sites with like neighbours, and to about 0.03 electron. A positive imbalance makes Vzz more positive, but uneven p orbitals, which aren't counted, often outweigh it.", "The isomer shift is against a source in Pt, from the density at the nucleus by a straight line that is fitted to the measured shifts of 12 sites. It misses those by nearly a fifth of their range, so the shift isn't given as a value."]}, "run_times": {"this_property": ["r²SCAN single point with electric field gradients (10 atoms, 1,960 k-points): 89 s on 4 vCPUs (Intel Xeon).", "r²SCAN single point with electric field gradients on a coarser k-mesh as a check (10 atoms, 800 k-points): 1.8 min on 4 vCPUs (Intel Xeon).", "r²SCAN single point (10 atoms, 384 k-points): 31 s on 4 vCPUs (AMD EPYC).", "Together these used 15 vCPU-minutes."]}}